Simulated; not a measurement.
{"formula": "C15H11ClO2", "space_group": "P2_1", "property": "relaxed structure and formation energy", "method": {"name": "r²SCAN+rVV10", "program": "dft", "known_error": "On molecular and organic crystals with hydrogen in our tests, none with a Hubbard U, it put 14 formation energies 0.1 eV per atom below their measured enthalpies, and made volumes 5% too small, on average. Its competing phases and elements may have used any of our builds. Put on one zero, their energies agreed within 0.13 meV per atom in nine of ten, but about one magnetic run in fifty ended in another state."}, "notes": ["The hull is built from a list of measured and predicted phases of these elements, in the same method. Most of those were relaxed by a learned potential and then loosely by DFT, which in a few left the potential's cell as it was.", "The formation energy leaves out zero-point energy, which matters with so much hydrogen.", "The cohesive energy is relative to free atoms, and not to free molecules.", "An organic compound can lie far above the hull and still keep, since its bonds change only over high barriers.", "The groups are judged by their atoms' distances, and leave out bonds to metals.", "A label such as C1 counts that element's sites, in the structure's order.", "The formation energy is relative to graphite, H₂ molecules, O₂ molecules and Cl₂ molecules.", "Our list of phases has no other structure of this formula, so none was compared.", "In a crystal of molecules, the gap in r²SCAN+rVV10 was typically 35 to 45% narrower than by G₀W₀ in our tests."], "structure": {"cell": {"a": 5.333, "b": 7.712, "c": 13.953, "beta": 90.93}, "sites": [["C", "2a", 0.022, 0, 0.4296], ["C", "2a", 0.0087, 0.6942, 0.8183], ["C", "2a", 0.0418, 0.0504, 0.252], ["C", "2a", 0.0453, 0.3797, 0.7948], ["C", "2a", 0.0887, 0.4695, 0.1072], ["C", "2a", 0.0823, 0.5776, 0.6521], ["C", "2a", 0.089, 0.5161, 0.4816], ["C", "2a", 0.1243, 0.9557, 0.9513], ["C", "2a", 0.1433, 0.34, 0.1736], ["C", "2a", 0.2172, 0.6824, 0.8793], ["C", "2a", 0.2786, 0.8112, 0.945], ["C", "2a", 0.3019, 0.6735, 0.6429], ["C", "2a", 0.3104, 0.61, 0.475], ["C", "2a", 0.3078, 0.3893, 0.8338], ["C", "2a", 0.4179, 0.6896, 0.5548], ["H", "2a", 0.0037, 0.4577, 0.4184], ["H", "2a", 0.0773, 0.8516, 0.1449], ["H", "2a", 0.0329, 0.27, 0.7458], ["H", "2a", 0.1716, 0.0572, 1.0023], ["H", "2a", 0.1952, 0.9277, 0.4238], ["H", "2a", 0.2131, 0.5799, 0.1019], ["H", "2a", 0.244, 0.0395, 0.2649], ["H", "2a", 0.3077, 0.3524, 0.2198], ["H", "2a", 0.3817, 0.7402, 0.7046], ["H", "2a", 0.4436, 0.7967, 0.9905], ["H", "2a", 0.4117, 0.2643, 0.4523], ["O", "2a", 0.3809, 0.5419, 0.8754], ["O", "2a", 0.4587, 0.2729, 0.8334], ["Cl", "2a", 0.4495, 0.6355, 0.364]], "relaxed_in": "r²SCAN+rVV10", "before_relaxation": {"source": "a measured one from the Crystallography Open Database", "space_group": "P2_1", "cell": {"a": 5.456, "b": 7.878, "c": 14, "beta": 90.13}, "sites": [["C", "2a", 0.0133, 0, 0.4287], ["C", "2a", 0.0173, 0.6966, 0.8167], ["C", "2a", 0.0281, 0.0519, 0.2512], ["C", "2a", 0.0614, 0.3876, 0.7967], ["C", "2a", 0.0851, 0.4679, 0.1125], ["C", "2a", 0.091, 0.5764, 0.6506], ["C", "2a", 0.0927, 0.5151, 0.481], ["C", "2a", 0.1204, 0.9594, 0.9453], ["C", "2a", 0.1342, 0.3385, 0.1765], ["C", "2a", 0.2184, 0.6902, 0.8775], ["C", "2a", 0.2735, 0.8192, 0.9411], ["C", "2a", 0.3044, 0.671, 0.6389], ["C", "2a", 0.307, 0.608, 0.4722], ["C", "2a", 0.3179, 0.4021, 0.8351], ["C", "2a", 0.4132, 0.6862, 0.5498], ["H", "2a", 0.0195, 0.4628, 0.4269], ["H", "2a", 0.0507, 0.8585, 0.1503], ["H", "2a", 0.0551, 0.294, 0.7496], ["H", "2a", 0.1567, 0.0498, 0.988], ["H", "2a", 0.1597, 0.936, 0.4216], ["H", "2a", 0.1925, 0.5625, 0.1082], ["H", "2a", 0.2091, 0.042, 0.261], ["H", "2a", 0.2741, 0.3465, 0.2168], ["H", "2a", 0.3764, 0.7257, 0.6925], ["H", "2a", 0.4138, 0.8118, 0.9811], ["H", "2a", 0.4403, 0.25, 0.4575], ["O", "2a", 0.384, 0.5537, 0.8748], ["O", "2a", 0.4686, 0.2915, 0.8348], ["Cl", "2a", 0.4383, 0.632, 0.3605]]}}, "values": {"formation_energy_eV_per_atom": -0.144, "energy_above_hull_meV_per_atom": 203, "cohesive_energy_eV_per_atom": 5.26, "band_gap_eV": 4.09, "gap_is_direct": false, "least_direct_gap_eV": 4.11, "density_g_per_cm3": 1.5, "volume_Å3_per_atom": 9.89, "magnetic_order": "none", "covalent_groups_of_non_metals_per_formula_unit": {"C15H11ClO2": 1}, "dimensions_of_bonding": 0, "is_polar": true, "nearest_neighbours_Å": {"C–H": 1.08, "C–O": 1.21, "C–C": 1.39, "C–Cl": 1.74}, "neighbours": {"C1, C5, C7, C8, C9, C11, C12 and C15": "1 H at 1.08 Å and 2 C at 1.39 to 1.40 Å (C–C–C 119 to 121°)", "C2 and C6": "3 C at 1.39 to 1.52 Å", "C3": "1 H at 1.09 Å and 3 C (1 at 1.50, 1 at 1.52 and 1 at 1.54 Å)", "C4": "2 H at 1.09 and 1.10 Å (107° apart) and 2 C at 1.50 and 1.54 Å (C–C–C 113°)", "C10": "2 C at 1.39 Å and 1 O at 1.39 Å", "C13": "2 C at 1.39 Å (121° apart) and 1 Cl at 1.74 Å", "C14": "2 O at 1.21 and 1.37 Å and 1 C at 1.50 Å", "H1, H2, H3, H4, H5, H6, H7, H8, H9, H10 and H11": "1 C at 1.08 to 1.10 Å", "O1": "2 C at 1.37 and 1.39 Å (121° apart)", "O2": "1 C at 1.21 Å", "Cl": "1 C at 1.74 Å"}, "lowest_mixture_of_other_formulas": [{"formula": "C", "share_of_atoms": 0.466}, {"formula": "CH4", "space_group": "I-43m", "share_of_atoms": 0.259, "formation_energy_eV_per_atom": -0.258, "structure_is_from": "the Materials Project"}, {"formula": "(H3O)Cl·2H2O", "space_group": "Cc", "share_of_atoms": 0.19, "formation_energy_eV_per_atom": -1.036, "structure_is_from": "the Materials Project"}, {"formula": "(H3O)Cl", "space_group": "R3m", "share_of_atoms": 0.086, "formation_energy_eV_per_atom": -0.969, "structure_is_from": "the Materials Project"}], "energy_above_that_mixture_meV_per_atom": 203}, "measured": ["Measured at 150 K: a = 5.456 Å, b = 7.878 Å, c = 14.000 Å and β = 90.13° (Allen et al., Organic & biomolecular chemistry, 2012; COD 7152176). The relaxed volume is 4.7% smaller. In the measured cell, the relaxed fractional coordinates put every atom but H within 0.14 Å of its measured place, and every H within 0.24 Å. A measured place of H is often rough, above all where it was found with X-rays, which hardly see H and put it too near the atom that it is bonded to."], "notes_on_the_results": {"notes": ["DFT reaches this structure both by itself and after a learned potential has taken the relaxation's first steps. No distortion of lower symmetry was looked for, except any that an order of spins or orbitals brings, so the crystal may be unstable against one.", "The strongest bonds, judged by their lengths, form separate C₁₅H₁₁O₂Cl groups, and the shortest contact between those is H–H at 2.13 Å. Between atoms other than H it is O–Cl at 3.00 Å.", "No moments survive from a start with parallel spins.", "The band gap is indirect, from a point near k = (0.49, 0.35, 0.09) to the zone-boundary point k = (0.5, 0, −0.5). The least direct gap lies at the zone-boundary point k = (0.5, 0, 0). Here k is in the reciprocal axes of the conventional cell."]}, "run_times": {"relaxation_and_ground_state": ["The learned potential PET-MAD, first guess at the structure, which DFT may not use (58 atoms): 54 s on 4 vCPUs (AMD EPYC).", "r²SCAN+rVV10 single point, 2 runs (58 atoms, spin-polarised): 17 s (16 k-points) and 27 s (24 k-points) on 16 vCPUs (Intel Xeon).", "r²SCAN+rVV10 relaxation, 3 runs (58 atoms): from 38 s (72 k-points, 2 steps) to 77 s (16 k-points, 15 steps) on 16 vCPUs (Intel Xeon), summing to 2.7 min.", "r²SCAN+rVV10 single point with band energies, 3 runs (58 atoms, 24 k-points): from 15 s (bands at 15 k-points) to 27 s (bands at 27 k-points) on 16 vCPUs (Intel Xeon), summing to 69 s.", "Together these used 77 vCPU-minutes."]}}